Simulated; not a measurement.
{"formula": "Cd2SeS", "space_group": "P-4m2", "property": "point defect", "of": {"defect": "interstitial Se"}, "method": {"name": "r²SCAN+rVV10 supercell at one k-point, searched from several starting structures in PBEsol, corrected for its size, and set against HSE06's band edges", "program": "VASP 6.6.1, with our DFT code for the band edges and the permittivity, and pydefect 0.10.1 for the correction"}, "notes": ["Charges from +2 to −2 were calculated, in a supercell of 48 atoms whose images lie 11.2 Å apart. There, at one mean-value k-point, away from Γ, VASP relaxed 24 defect structures with PBEsol, and then, with r²SCAN+rVV10, the best at each charge that the defect held. A relaxation stops, often at its first step in the second functional, once it is predicted to gain under 4 meV more in the first or 8 meV in the second, and that gain is counted. One that runs out of steps may have up to 50 meV left. The size correction (after Kumagai and Oba) uses a static permittivity of 9.4.", "The remaining notes are on the crystal's structure and ground state.", "The gap in r²SCAN+rVV10 is typically 20 to 30% too narrow, by our tests."], "caution": "Some of these results are doubtful; see the notes after them.", "structure": {"cell": {"a": 4.226, "c": 5.973}, "sites": [["Cd", "2g", 0, 0.5, 0.2621], ["Se", "1a", 0, 0, 0], ["S", "1c", 0.5, 0.5, 0.5]], "relaxed_in": "r²SCAN+rVV10", "starting_structure": "a calculated one from the Open Quantum Materials Database"}, "values": {"host_band_gap_eV": 1.76, "stable_charges": [2, 1, 0], "transition_levels": [{"charges": "+2/+1", "above_valence_band_eV": 0.21, "below_conduction_band_eV": 1.55}, {"charges": "+1/0", "above_valence_band_eV": 0.5, "below_conduction_band_eV": 1.26}], "formation_energy_with_fermi_level_at_valence_band_top_eV": {"+2": 0.91, "+1": 1.12, "0": 1.62}, "formation_energy_with_fermi_level_in_mid_gap_eV": 1.62, "growth_for_these_energies": {"favours_the_defect": "most", "chemical_potentials_from_elements_at_0_K_eV": {"Se": 0.0}, "in_equilibrium_with": ["the phases into which the crystal would decompose, in its place", "elemental Se"]}, "opposite_growth": {"chemical_potentials_from_elements_at_0_K_eV": {"Se": -1.45}, "in_equilibrium_with": ["the phases into which the crystal would decompose, in its place", "elemental Cd", "solid CdSe from the Materials Project"], "adds_to_formation_energy_eV": 1.45}, "unpaired_electrons": {"+2": 0, "+1": 1, "0": 0}, "capture_of_a_carrier": {"charge_before": 1, "captures": "electron", "zero_phonon_line_eV": 1.26, "relaxation_energy_eV": 0.4, "mean_phonon_energy_meV": 24, "huang_rhys_factor": 16.3, "classical_barrier_to_nonradiative_capture_eV": 0.47, "emission_peak_if_radiative_eV": 0.86, "emission_width_at_300_K_eV": 0.35}}, "ground_state": {"method": "r²SCAN+rVV10", "program": "our DFT code", "energy_above_hull_meV_per_atom": 7, "magnetic_order": "none"}, "notes_on_the_results": {"notes": ["Aligned by the mean electrostatic potential, HSE06's valence-band top lies 0.31 eV below r²SCAN+rVV10's, and its conduction-band bottom 0.25 eV above r²SCAN+rVV10's, whose gap is 1.20 eV with the supercell's settings. Unless it is said below, a deep level stays put while those edges move, so its depth changes by that edge's shift.", "At a charge of 0, it has 1 S at 2.24 Å and 2 Cd at 2.60 to 2.67 Å, and one S atom has moved 1.2 Å away from it. At a charge of +1, with one unpaired electron and 71% of the atoms' spin on one Se and one S, it has 1 S at 2.15 Å, and one S atom has moved 1.1 Å away from it. At a charge of +2, it has 2 Se at 2.40 Å and 1 Cd at 2.71 Å, and one Cd atom has moved 1.5 Å away from it.", "These energies put the crystal 7 meV per atom above its competing phases of other formulas, which is within the functional's error, so it is taken as level with them, which narrows the chemical potentials' range or fixes them.", "At a charge of +1 the defect can capture an electron from the conduction-band bottom, which frees 1.26 eV. The atoms then move, by 5.0 amu^½ Å in mass-weighted distance, and give 0.40 eV to phonons, so the emission peaks at 0.86 eV. Of that relaxation, 0.11 eV is the correction for the cell's size, mostly for the ions' polarisation beyond it. The motion and its forces are only those within the cell. By the forces that set off that motion, the phonons' mean energy is 24 meV, and so the Huang–Rhys factor is 16. That makes the band 0.23 eV wide at half its height in the cold, and 0.35 eV at 300 K. The two states' parabolas cross 0.47 eV up, which is the classical barrier to capture without light. Any error in HSE06's gap passes into these energies. Stiff modes rule the phonons' mean energy, so the Huang–Rhys factor is a lower bound. In our tests in GaN, this method's emission peaks were 0.15 to 0.9 eV too low.", "That near the valence-band top, and at so high a charge, (+2/+1) may not lie in the gap at all, given the error of the correction for the cell's size.", "With the Fermi level at the valence-band top, the formation energy is 4.60 eV at a charge of −1 and 6.63 eV at −2. By these runs those charges are never stable, and in a larger cell the defect may not keep them.", "The level (+2/+1) lies inside r²SCAN's own valence band, and would leave the gap if it moved with that edge to HSE06's. Each charge's spin was chosen at a k-point that splits degenerate levels, and in PBEsol unless another came close there, so a higher one may be the true one. Only its likeliest places were calculated, so a lower one may have been missed. Only the nearest neighbours are listed, so longer bonds may be left out."], "on_the_method": {"known_error": "This sort of defect wasn't checked systematically, but donors' levels deeper than 0.1 eV were 0.4 eV from measured ones on average, and anion vacancies' 0.6 eV; formation energies were 0.5 eV off for Schottky and Frenkel pairs, nearly all in halides, and a like calculation of neutral oxygen vacancies was 0.8 eV off."}}, "run_times": {"this_property": ["Our DFT code, r²SCAN single point, 2 runs (4 atoms): 4 s (96 k-points) and 8 s (392 k-points) on 4 vCPUs (AMD EPYC).", "Our DFT code, r²SCAN single point with band energies, 2 runs (4 atoms, 96 k-points): 6 s (bands at 3 k-points) and 7 s (bands at 78 k-points) on 4 vCPUs (AMD EPYC).", "Our DFT code, HSE06 single point with band energies (4 atoms, 245 k-points, bands at 1 k-point): 75 s on 16 vCPUs (Intel Xeon).", "Our DFT code, r²SCAN single point with band energies (4 atoms, 245 k-points, bands at 4 k-points): 10 s on 4 vCPUs (Intel Xeon).", "Our DFT code, r²SCAN DFPT Γ-point phonons, permittivity and Born charges with their ground state (4 atoms, 216 k-points, 1,000-point k-mesh for the density and further k-points of its own for the field's response): 3.3 min on 4 vCPUs (Intel Xeon).", "pydefect, finite-size charge corrections, 22 runs: 2 to 3 s each on 4 vCPUs, summing to 48 s.", "Its runs, timed or not, include those on the perfect crystal, and any on an element, but not those behind its hull of competing phases."]}}